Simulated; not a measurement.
{"formula": "Cr2Pt9Au", "space_group": "P4/mmm", "property": "orbital make-up of the electronic states", "method": {"name": "r²SCAN, with Löwdin's projections of the states", "program": "our DFT code", "known_error": "In our tests on 61 crystals, our DFT code and VASP agreed within 0.05 eV on a centre and 1 point on a share nine times in ten, but another choice of orbitals often changes a share by 10 to 60% of itself, and typically moves a centre by 0.1 eV, or by 0.3 for an early metal's d and 0.7 for a metal's p."}, "notes": ["Our DFT code projects the states on free atoms' orbitals, made orthogonal by Löwdin's method, and our own script averages over energy, so counts and shares are approximate.", "A shell's centre is the mean energy of the middle 80% of its filled states, over all its element's atoms, and its marks are the means around their 10% and 90% points. Its count includes its share of the bonds, so a formally empty shell has one too.", "Energies are from the Fermi level, and states are counted down to −12 eV, or −17 for Cr 3d. A shell may have gaps between its marks, so its centre is a mean and needn't be a level. Weight in a distant band can pull a mark far out, and the centre too.", "Densities of states are of both spins, and are converged to about 5%, except beside narrow peaks and in dips. Those at the Fermi level are averaged over about 0.1 eV, so beside a steep edge they take in its tail.", "The rest of the states lies in shells that aren't named, such as most elements' outer s, or in no orbital, as between the atoms. Most metals' empty p shells aren't projected on, so their neighbours' counts and shares take in part of that weight.", "These states are calculated without spin–orbit coupling, which would split Au 5d and Pt 5d.", "The remaining notes are on the crystal's structure and ground state.", "r²SCAN puts the magnetic metals Cr, Fe and Co too low in energy beside many of their compounds, so one that has been made can seem unstable, most of all where that element is among its competing phases.", "r²SCAN can give a metal moments that are too large, or that the real one lacks, and can choose the wrong order."], "values": {"filled_shells": {"Cr 3d": {"electrons_per_atom": 4.9, "centre_eV": -2.23, "lower_mark_eV": -5.4, "upper_mark_eV": -0.3}, "Pt 5d": {"electrons_per_atom": 9.0, "centre_eV": -3.47, "lower_mark_eV": -6.1, "upper_mark_eV": -0.9}, "Au 5d": {"electrons_per_atom": 9.7, "centre_eV": -4.44, "lower_mark_eV": -6.4, "upper_mark_eV": -1.5}}, "states_at_the_fermi_level_per_eV_per_atom": 1.2, "mean_states_per_eV_per_atom_in_ranges_from_the_fermi_level": {"−1.5 to 0 eV": 1.11, "−0.3 to 0 eV": 1.18, "0 to 0.3 eV": 1.02, "0 to 1.5 eV": 0.5}, "shares_at_the_fermi_level_percent": {"Pt 5d": 71, "Cr 3d": 20, "Au 5d": 2, "the rest": 7}, "states_at_the_fermi_level_per_eV_per_atom_of_its_element": {"Cr 3d": 1.44, "Pt 5d": 1.14, "Au 5d": 0.33}}, "structure": {"cell": {"a": 3.926, "c": 11.807}, "sites": [["Cr", "2g", 0, 0, 0.334], ["Pt", "1c", 0.5, 0.5, 0], ["Pt", "2e", 0, 0.5, 0.5], ["Pt", "2h", 0.5, 0.5, 0.3375], ["Pt", "4i", 0, 0.5, 0.1753], ["Au", "1a", 0, 0, 0]], "relaxed_in": "r²SCAN", "starting_structure": "a calculated one from the Alexandria database"}, "ground_state": {"method": "r²SCAN", "program": "our DFT code", "energy_above_hull_meV_per_atom": 20, "magnetic_order": "antiferromagnetic"}, "notes_on_the_results": {"notes": ["Within 1.5 eV of the Fermi level the density of states, per eV and atom and averaged over about 0.1 eV, is highest (1.32) at −1.20 eV. Within 1.5 eV of the Fermi level it is lowest (0.13) at the upper end of that range."]}, "run_times": {"this_property": ["Our DFT code, r²SCAN single point with density of states (24 atoms, 147 k-points, 864-point k-mesh for the density of states, spin-polarised): 2.5 min on 16 vCPUs (AMD EPYC)."]}}